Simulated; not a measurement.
{"formula": "Cs3AgMn2Cl9", "space_group": "P-3m1", "property": "band gap", "method": {"name": "HSE06, without phonons or spin–orbit coupling", "program": "dft", "known_error": "In our tests HSE06 and r²SCAN disagreed on which magnets are half-metals, as on Co₂MnSi and Co₂FeSi, and we have no test of one spin's gap against measurement."}, "notes": ["HSE06 exaggerates a metal's splitting of the spins, and can make a half-metal of one that really has no such gap, or no moments.", "The calculation keeps the crystal's symmetry, so it could miss a gap that needs orbitals or charges to order, or atoms to pair.", "The remaining notes are on the crystal's structure and ground state.", "r²SCAN+U+rVV10 can choose the wrong magnetic order, or give one to a crystal that really has none."], "caution": "The crystal's structure or ground state is in some doubt; see the notes after the results.", "values": {"band_gap_eV": 0.0, "gap_of_one_spin_eV": 5.27, "sizes_of_the_largest_moments_within_atomic_spheres_μB": {"Mn": 4.32, "Ag": 0.17}}, "structure": {"cell": {"a": 7.185, "c": 8.819}, "sites": [["Cs", "1a", 0, 0, 0], ["Cs", "2d", "1/3", "2/3", 0.3378], ["Ag", "1b", 0, 0, 0.5], ["Mn", "2d", "1/3", "2/3", 0.8333], ["Cl", "3e", 0.5, 0, 0], ["Cl", "6i", 0.1713, 0.8287, 0.675]], "relaxed_in": "r²SCAN+U+rVV10 (U = 1.7 eV on Mn)", "starting_structure": "a calculated one from the Alexandria database"}, "ground_state": {"method": "r²SCAN+U+rVV10", "program": "dft", "energy_above_hull_meV_per_atom": 4, "band_gap_eV": 0.0, "magnetic_order": "ferromagnetic"}, "notes_on_the_results": {"notes": ["It is a half-metal in HSE06: the minority spin has a gap of 5.27 eV, with the Fermi level about 1.2 eV above the gap's lower edge.", "In r²SCAN+U+rVV10 it is a half-metal too.", "The remaining notes are on the crystal's structure and ground state.", "The Mn ions lie on a symmetry axis and, by a rough count from the net moment, may have their d level partly filled, and no run started from a Jahn–Teller distortion that alternates from ion to ion. So r²SCAN+U+rVV10 could have missed a gap that needs such a distortion, or an order of the orbitals or charges.", "The ground state's Fermi level lies about 0.5 eV below a gap of about 2.6 eV, with 1 hole between them for every 15 atoms.", "The crystal comes out as a metal with its U, which suits insulators: a U favours moments, and an order of charges or orbitals that would open a gap can be missed."]}, "run_times": {"this_property": ["HSE06 single point with band energies (15 atoms, 36 k-points, bands at 6 k-points, spin-polarised): 60 s on 16 vCPUs (AMD EPYC).", "HSE06 single point with band energies (15 atoms, 36 k-points, bands at 6 k-points, spin-polarised): 75 s on 32 vCPUs (Intel Xeon).", "PBEsol+U single point, 2 runs (15 atoms, 9 k-points, spin-polarised): 11 to 15 s each on 4 vCPUs (Intel Xeon).", "PBEsol+U search for the lowest filling of the orbitals (15 atoms, 9 k-points, spin-polarised, light settings): 15 s on 4 vCPUs (Intel Xeon).", "Together these used 59 vCPU-minutes."]}}